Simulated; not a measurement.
{"formula": "Fe4Co", "space_group": "R-3m", "property": "magnetic moments under pressure", "method": {"name": "r²SCAN, from cells of slightly less and more volume with the shape and atoms relaxed, at 0 K", "program": "dft", "known_error": "In our tests of r²SCAN on three strongly magnetic metals, the net moment's fall with pressure was within 12% of the measured one in two of them, but three times too small in YFe₂, and in 29 crystals whose d ln m/d ln V was 1 or more, another meta-GGA found no magnetic order in half, and typically differed by a factor of two in the rest."}, "notes": ["The remaining notes are on the crystal's structure and ground state.", "r²SCAN puts the magnetic metals Cr, Fe and Co too low in energy beside many of their compounds, so one that has been made can seem unstable, most of all where that element is among its competing phases.", "r²SCAN can give a metal moments that are too large, or that the real one lacks, and can choose the wrong order."], "caution": "The crystal's structure or ground state is in some doubt; see the notes after the results.", "structure": {"cell": {"a": 4.012, "c": 12.409}, "sites": [["Fe", "6c", 0, 0, 0.1968], ["Fe", "6c", 0, 0, 0.3986], ["Co", "3a", 0, 0, 0]], "relaxed_in": "r²SCAN", "starting_structure": "a calculated one from the Alexandria database"}, "values": {"log_moment_slope_with_log_volume": 0.44, "hydrostatic_bulk_modulus_GPa": 191}, "ground_state": {"method": "r²SCAN", "program": "dft", "energy_above_hull_meV_per_atom": 7, "magnetic_order": "ferromagnetic"}, "notes_on_the_results": {"notes": ["With 2% less and more volume (steps of 0.02 in ln V), and the shape and atoms relaxed, in the same magnetic order, the pressure changes by +4.07 and −3.57 GPa, which is a bulk modulus of 191 GPa. Each 1% of volume changes a by 0.29% and c by 0.42%.", "The integral of the spin density's size, which is 2.79 μB per atom, changes by −0.82% when squeezed and by +0.92% when stretched, so d ln m/d ln V is 0.44. The net moment changes by −0.070 and +0.088 μB per formula unit.", "The remaining notes are on the crystal's structure and ground state.", "The crystal lies 7 meV per atom above another structure of this formula, one from Alexandria in space group I4/mmm."]}, "run_times": {"this_property": ["r²SCAN relaxation in a fixed cell, 5 runs (5 atoms, 1,600 k-points, spin-polarised): from 7 s (2 steps) to 15 s (3 steps) on 16 vCPUs (AMD EPYC), summing to 56 s."]}}